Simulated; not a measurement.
{"formula": "Na2HfSnS4", "space_group": "P2/m", "property": "effective masses", "method": {"name": "r²SCAN without spin–orbit coupling or phonons, as the bare bands' conductivity masses, averaged over each edge's carriers at 300 K", "program": "The DFT code and BoltzTraP2 26.3.1", "known_error": "Our tests don't cover masses that fail their checks, or that are from a gap under 0.1 eV."}, "notes": ["Carrier masses, by BoltzTraP2 on the DFT code's bands in r²SCAN without spin–orbit coupling, whose gap is 0.07 eV. They are averaged over the carriers in all of a band edge's valleys at 300 K, with one relaxation time. Below, k is in the reciprocal axes of the conventional cell. The figures in these notes are only a guide, and aren't given as values."], "caution": "Some of these results are doubtful; see the notes after them.", "values": {"electron_mass_mₑ": null, "hole_mass_mₑ": null}, "structure": {"cell": {"a": 6.864, "b": 3.852, "c": 6.992, "beta": 108.36}, "sites": [["Na", "1a", 0, 0, 0], ["Na", "1f", 0, 0.5, 0.5], ["Hf", "1e", 0.5, 0.5, 0], ["Sn", "1g", 0.5, 0, 0.5], ["S", "2m", 0.2825, 0, 0.7817], ["S", "2n", 0.2747, 0.5, 0.2259]], "relaxed_in": "r²SCAN", "starting_structure": "a calculated one from the Alexandria database"}, "ground_state": {"method": "r²SCAN", "program": "dft", "energy_above_hull_meV_per_atom": 65, "magnetic_order": "none"}, "notes_on_the_results": {"notes": ["Electrons, whose edge lies at Γ: 0.29 mₑ along b, 1.11 along [101] and 26.9 along [10−1], with a harmonic mean of 0.68. Their density-of-states mass, with all bands and valleys, is 1.57 mₑ. At the edge's own wavevector, the next band lies 1.65 eV higher. Among the states within 0.1 eV of the edge, that vertical distance falls to about 1.56 eV.", "Holes, whose edge lies at the zone-boundary point k = (0, 0, 0.5): 0.18 mₑ at 6° from c, 0.48 along b and 2.43 at 6° from the normal to the bc plane, with a harmonic mean of 0.38. Their density-of-states mass, with all bands and valleys, is 0.56 mₑ. At the edge's own wavevector, the next band lies 1.99 eV lower. Among the states within 0.1 eV of the edge, that vertical distance falls to about 1.90 eV.", "With a gap under 0.1 eV the masses are unsure, since a slight error in the levels could close it, or change a light mass greatly.", "The remaining notes are on the crystal's structure and ground state.", "In r²SCAN, a gap as narrow as this crystal's is often half the real one, or less."]}, "run_times": {"this_property": ["r²SCAN single point with band energies (8 atoms, 120 k-points, bands at 91 k-points): 23 s on 4 vCPUs (Intel Xeon).", "r²SCAN single point with band energies, 4 runs (8 atoms, 120 k-points): from 11 s (bands at 283 k-points) to 16 s (bands at 320 k-points) on 16 vCPUs (Intel Xeon), summing to 52 s.", "BoltzTraP2, band interpolation and Boltzmann transport (8 atoms, 2 bands, 587 irreducible k-points): 5 s on 4 vCPUs (AMD EPYC).", "Together these used 16 vCPU-minutes."]}}